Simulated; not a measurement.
{"formula": "NbNi2B2", "space_group": "I4/mmm", "property": "magnetic moments under pressure", "method": {"name": "r²SCAN, from cells of slightly less and more volume with the shape and atoms relaxed, at 0 K", "program": "dft", "known_error": "In our tests of r²SCAN on three strongly magnetic metals, the net moment's fall with pressure was within 12% of the measured one in two of them, but three times too small in YFe₂, and in 29 crystals whose d ln m/d ln V was 1 or more, another meta-GGA found no magnetic order in half, and typically differed by a factor of two in the rest."}, "caution": "The crystal's structure or ground state is in some doubt; see the notes after the results.", "values": {"log_moment_slope_with_log_volume": 3.82, "hydrostatic_bulk_modulus_GPa": 284}, "structure": {"cell": {"a": 3.326, "c": 8.725}, "sites": [["Nb", "2a", 0, 0, 0], ["Ni", "4d", 0, 0.5, 0.25], ["B", "4e", 0, 0, 0.3983]], "relaxed_in": "r²SCAN", "starting_structure": "a calculated one from the Alexandria database"}, "ground_state": {"method": "r²SCAN", "program": "dft", "energy_above_hull_meV_per_atom": 13, "magnetic_order": "antiferromagnetic", "kind_of_order_is_decided_in_this_method": false}, "notes_on_the_results": {"notes": ["With 2% less and more volume (steps of 0.02 in ln V), and the shape and atoms relaxed, in the same magnetic order, the pressure changes by +5.92 and −5.43 GPa, which is a bulk modulus of 284 GPa. Each 1% of volume changes a by 0.34% and c by 0.31%.", "The integral of the spin density's size, which is 0.08 μB per atom, changes by −7.96% when squeezed and by +7.32% when stretched, so d ln m/d ln V is 3.82.", "The remaining notes are on the crystal's structure and ground state.", "The magnetic order is undecided, since the lowest states are too close to rank with confidence. DFT often gives a metal weak moments that the real one lacks, so this one's may not be real."]}, "run_times": {"this_property": ["r²SCAN relaxation in a fixed cell, 6 runs (10 atoms, 972 k-points, spin-polarised): from 17 s (2 steps) to 27 s (3 steps) on 16 vCPUs (AMD EPYC), summing to 2.1 min."]}}